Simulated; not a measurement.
{"formula": "W3Mn", "space_group": "Pm-3n", "property": "optical response and colour of a metal", "method": {"name": "r²SCAN", "program": "dft", "known_error": "In our tests on 21 metals, its reflectance near 633 nm missed the measured one by 4 percentage points in the median, but by 19 to 28 in copper, TiN and AuAl₂, and in an earlier test by 38 in VN."}, "notes": ["The spectrum is that of independent particles, without local fields or spin–orbit coupling. The free electrons' damping isn't calculated, but taken as 0.1 eV. The transitions between bands are smeared by 0.1 eV, and their lifetimes, which would smooth peaks and dips, are left out.", "A reflectance is a flat surface's at normal incidence, and the colour is that of its mirror reflection in daylight. They and ε are means over polarisations. The film is free-standing and has that mean ε, and the sunlight is AM1.5G. The sphere is far smaller than the wavelength, and a value for a range is a mean over photon energy.", "These are the figures of the magnetic order that is given, and can change much with that order. The plasma energy and colour can be far off if the moments are false.", "The lowest plasmon is taken as the first energy at which ε₁ rises through zero with an ε₂ under 2, or under 5 if that zero is sharp.", "The remaining notes are on the crystal's structure and ground state.", "r²SCAN can give a metal moments that are too large, or that the real one lacks, and can choose the wrong order."], "values": {"unscreened_plasma_energy_of_free_electrons_eV": 2.41, "lowest_plasmon_eV": null, "interband_onset_eV": null, "reflectance_percent": {"450 nm": 57, "550 nm": 62, "633 nm": 65, "650 nm": 65}, "permittivity_at_633_nm": {"ε1": -5.3, "ε2": 35}, "interband_ε2": {"0.5 eV": 142, "0.75 eV": 76, "1 eV": 53, "1.25 eV": 57, "1.5 eV": 45, "2 eV": 33, "3 eV": 22, "5 eV": 14}, "plasmonic_quality_−ε1/ε2_at_633_nm": 0.15, "colour_CIELAB": {"L*": 83, "a*": 1, "b*": 4, "C*": 4}, "sunlight_absorbed_by_an_opaque_piece_percent": 35, "daylight_through_a_10_nm_film_percent": 14, "absorption_of_a_small_sphere_in_water_um2_per_um3": {"400 to 700 nm": 10, "700 to 1350 nm": 3.0}, "mean_interband_ε2_from_800_to_2500_nm": 68}, "structure": {"cell": {"a": 4.949}, "sites": [["W", "6c", 0.25, 0, 0.5], ["Mn", "2a", 0, 0, 0]], "relaxed_in": "r²SCAN", "starting_structure": "a calculated one from the Alexandria database"}, "ground_state": {"method": "r²SCAN", "program": "dft", "energy_above_hull_meV_per_atom": 139, "magnetic_order": "antiferromagnetic"}, "notes_on_the_results": {"notes": ["The mean ε₁ first rises through zero at 1.02 eV, but with an ε₂ of 53 that is too damped to count as a plasmon. The mean ε has no plasmon up to 24 eV.", "The mean ε₂ of the transitions between bands is already over 1 at 0.3 eV, the lowest energy that is looked at, so no onset is given.", "The absorption of a small sphere of it in water has no strong, clear peak between 0.5 and 5 eV, but rises to 37 μm² per μm³ by 5 eV. The sphere's plasmon needs ε₁ near −3.5 and a small ε₂."]}, "run_times": {"this_property": ["r²SCAN single point with independent-particle optics (16 atoms, 432 k-points, 269 bands, k·p interpolation between the k-points, spin-polarised): 2.5 min on 16 vCPUs (Intel Xeon)."]}}